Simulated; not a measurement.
{"formula": "Sr4Zn6F19", "space_group": "I23", "property": "plasma frequency and Fermi velocity", "method": {"name": "r²SCAN", "program": "The DFT code and BoltzTraP2 26.3.1", "known_error": "In our tests on 28 metals, its plasma frequencies missed the measured ones by 13% in the median and were mostly too high, most of all in the magnets Fe and FeSn, at 1.7 and 2.6 times the measured."}, "notes": ["BoltzTraP2 interpolated the bands from 83 irreducible k-points. The sums over the Fermi surface are at 300 K, without spin–orbit coupling. The plasma frequency is Drude's, unscreened. All electrons are taken to have one mean free path λ, which isn't calculated. Correlations that make electrons heavier are left out."], "caution": "The crystal's structure or ground state is in some doubt; see the notes after the results.", "values": {"plasma_frequency_eV": 2.02, "rms_fermi_velocity_1e5_m_per_s": 5.55, "resistivity_times_mean_free_path_1e-16_ohm_m2": 66.5}, "structure": {"cell": {"a": 9.11}, "sites": [["Sr", "8c", 0.1629, 0.1629, 0.1629], ["Zn", "12e", 0.166, 0.5, 0], ["F", "2a", 0, 0, 0], ["F", "12d", 0.341, 0, 0], ["F", "24f", 0.0535, 0.2866, 0.6856]], "relaxed_in": "r²SCAN", "starting_structure": "a calculated one from the Alexandria database"}, "ground_state": {"method": "r²SCAN", "program": "dft", "energy_above_hull_meV_per_atom": 84, "magnetic_order": "none"}, "notes_on_the_results": {"notes": ["On their own k-mesh, these sums have 0.066 states per eV and atom at the Fermi level.", "The remaining notes are on the crystal's structure and ground state.", "The ground state's Fermi level lies about 1.0 eV above a gap of about 5.1 eV, with 1 electron between them for every 29 atoms.", "In our runs, under 1% of the halogen-rich crystals that began from a measured structure were metals without moments. So the real crystal may distort, split its valences or take moments, and have a gap, though HSE06 seldom opened one in such a metal's own structure."]}, "run_times": {"this_property": ["r²SCAN single point with band energies, 5 runs (29 atoms, 5×5×5 k-mesh): from 15 s (bands at 18 k-points) to 2.0 min (bands at 320 k-points) on 16 vCPUs (AMD EPYC), summing to 4.8 min.", "BoltzTraP2, band interpolation and Boltzmann transport, 3 runs (29 atoms, 2 bands): from 2 s (18 irreducible k-points) to 2 s (83 irreducible k-points) on 4 vCPUs (Intel Xeon), summing to 6 s.", "Together these used 78 vCPU-minutes."]}}